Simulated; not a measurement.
{"subject": "Segregation of Cl in place of Ti to the coherent interface of C54 TiSi2(001) with O-terminated α-quartz SiO2(0001)", "series": ["Guests in place of Ti at the coherent interface of C54 TiSi2(001) with O-terminated α-quartz SiO2(0001), in which the guest changes", "Cl in place of Ti at the interfaces of TiSi2 (C54), in which the other material or the faces that meet changes"], "method": "Plane-wave PAW r²SCAN, at a cutoff of 540 eV, with no spin–orbit coupling, zero-point energy or entropy. The periodic cell has 108 sites and one guest for every 0.59 nm² of the interface, 8.2 Å from its images. Its size is fixed, and its second interface, whose atoms are held, is 12.8 Å away across the TiSi2. The learned potential PET-MAD proposed forms at the interface from 62 starts. r²SCAN relaxed 5 of those forms, mostly the likeliest to be lowest. The perfect crystal, in a cell of 96 sites, was searched likewise. Throughout, the perfect crystal included, the guest replaces one Ti atom. It may prefer another sort of site, which isn't compared here. A guest beside a vacancy wasn't tried, and a large one may lie lower there. Nor was it tried on the sites of the SiO2 or inside that, where it may lie lower. Relaxations ran to 0.015 eV/Å, looser than the program's default, on 6 k-points with a Gaussian smearing of 0.25 eV. Each energy is a single point on 41 k-points, at a smearing of 0.15 eV, with a search for lower electronic states, extrapolated to no smearing. In those the program solves a few k-points and interpolates to the rest, which isn't its default, and the search's trials take a coarser mesh. The other cells' meshes are about as dense. The other methods are such single points on r²SCAN's lowest structures, scaled to their own volume of TiSi2: PBEsol (510 eV, lengths × 0.996) and RPBE (510 eV, lengths × 1.0114). Neighbours are an element's atoms up to 1.25 times as far as its nearest. A Bader charge is left out where the program warned that the basins are ill-defined. A segregation energy is a form's energy less that of the guest's lowest form in the perfect crystal, so a negative one means that the interface binds it. Whether the guest would dissolve or precipitate isn't tested.", "known_errors": "In our tests on 6 cases at interfaces, twice the area moved the lowest segregation energy by 0.04 eV on average (8% of the mean size, and at most 0.11 eV), and the change in the work of separation by 0.07 eV on average (8% of the mean size, and at most 0.18 eV). Harder searches on other potentials found a form over 0.05 eV lower, in the bulk or at the interface, in none of 20 random cases, and on the faces in 4 of 20. None of those tests had a compound wire or SiO2. ", "lab_check": "Too few measurements could be compared to pass or fail our segregation energies at interfaces. Against the only one, a loosely measured enthalpy at Al's interface with Al₂O₃, r²SCAN bound the guest too weakly, by 57% of the measured size.", "clean_interface": {"method": "r²SCAN", "surface_cells_of_wire_and_partner": [1, 1], "angle_between_their_shortest_lattice_vectors_deg": 0.1, "wire_strain_percent": 0, "partner_principal_strains_percent": [-2.9, -3.4], "wire_thickness_A": 12.8, "partner_thickness_A": 11.4, "wire_atoms_in_a_full_layer": 9, "wire_atoms_added_at_the_interface": -6, "wires_outer_layers": [{"atoms": 3, "spacing_from_the_partners_first_layer_A": 0.36}, {"atoms": 9, "spacing_from_the_partners_first_layer_A": 2.23}], "pairs_across_the_interface": {"Si-O": {"shortest_A": 1.65, "within_2.12_A": {"pairs_per_nm2": 6.8, "mean_A": 1.7}}, "Si-Si": {"shortest_A": 2.88}, "Ti-O": {"shortest_A": 1.94, "within_2.71_A": {"pairs_per_nm2": 11.9, "mean_A": 2.22}}, "Ti-Si": {"shortest_A": 2.91, "within_3.25_A": {"pairs_per_nm2": 3.4, "mean_A": 3.07}}}, "work_of_separation_J_m2": 6.42, "parted_face": "The faces keep the interface's own arrangement or number of atoms, so they aren't both perfect.", "work_of_adhesion_against_a_perfect_face_J_m2": 6.09, "work_of_parting_one_layer_within_the_wire_J_m2": 3.26, "bonds_that_the_partners_bare_face_formed_A": {"O-O": [1.61, 1.61, 1.61]}, "found_by": "learned potentials' searches over translations and the number of the wire's formula units, with the lowest forms relaxed in r²SCAN. The orientation and termination were chosen, and the interface was kept sharp."}, "doubts": ["Some of these results are doubtful; see the notes after them."], "in_the_perfect_crystal": [{"form": "in place of Ti", "r²SCAN": {"site_without_the_guest": {"neighbours": "10 Si at a mean 2.67 Å and 4 Ti at a mean 3.19 Å", "Voronoi_volume_A3": 14.0}, "guest_off_that_site_A": 1.08, "guest_to_neighbours_A": {"Si": [2.23, 2.23], "Ti": [2.61, 2.61]}, "guest_Voronoi_volume_A3": 16.1, "largest_move_of_the_host_A": 0.53, "guest_Bader_charge_e": -0.97}}], "at_the_interface": [{"form": "off its site, 0.6 Å from the plane, towards the SiO2, with one Ti site (the roomiest) left empty 3.2 Å away", "such_places_per_nm2": 1.7, "r²SCAN": {"site_without_the_guest": {"neighbours": "1 O at a mean 2.34 Å, 9 Si at a mean 2.74 Å and 3 Ti at a mean 3.15 Å", "Voronoi_volume_A3": 14.7}, "guest_off_that_site_A": 3.24, "guest_to_neighbours_A": {"Si": [2.15], "O": [2.68, 2.88, 2.89, 2.96, 3.04]}, "guest_Voronoi_volume_A3": 19.1, "largest_move_of_the_host_A": 0.49, "segregation_energy_eV": -4.29}}, {"form": "off its site, on the plane, with one Ti site left empty 2.9 Å away", "such_places_per_nm2": 1.7, "r²SCAN": {"site_without_the_guest": {"neighbours": "1 O at a mean 2.18 Å and 9 Si at a mean 2.68 Å", "Voronoi_volume_A3": 14.0}, "guest_off_that_site_A": 2.88, "guest_to_neighbours_A": {"Si": [2.1], "Ti": [2.68]}, "guest_Voronoi_volume_A3": 19.7, "largest_move_of_the_host_A": 1.07, "guest_Bader_charge_e": -0.79, "segregation_energy_eV": -3.7}}, {"form": "off its site, 0.5 Å from the plane, towards the SiO2, with one Ti site left empty 3.0 Å away", "such_places_per_nm2": 1.7, "r²SCAN": {"site_without_the_guest": {"neighbours": "1 O at a mean 2.04 Å and 8 Si at a mean 2.75 Å", "Voronoi_volume_A3": 14.4}, "guest_off_that_site_A": 2.99, "guest_to_neighbours_A": {"Si": [2.12], "O": [2.75, 2.79, 2.88, 2.96, 3.01]}, "guest_Voronoi_volume_A3": 19.1, "largest_move_of_the_host_A": 0.52, "guest_Bader_charge_e": -0.77, "segregation_energy_eV": -3.27}}, {"form": "off its site, 0.7 Å from the plane, towards the SiO2, with one Ti site (the tightest) left empty 1.7 Å away", "such_places_per_nm2": 1.7, "r²SCAN": {"site_without_the_guest": {"neighbours": "2 O at a mean 1.97 Å and 4 Si at a mean 2.66 Å", "Voronoi_volume_A3": 11.9}, "guest_off_that_site_A": 1.74, "guest_to_neighbours_A": {"Si": [2.1, 2.29], "O": [2.58, 2.79, 2.81, 2.81, 3.2]}, "guest_Voronoi_volume_A3": 17.2, "largest_move_of_the_host_A": 0.67, "guest_Bader_charge_e": -0.84, "segregation_energy_eV": -2.33}}], "lowest_form": {"segregation_energy_eV": {"r²SCAN": -4.29, "PBEsol": -3.71, "RPBE": -3.91}, "agreement": "The methods agree on the sign. In r²SCAN, PBEsol and RPBE the interface binds the guest. They span 0.58 eV, or 14% of the largest."}, "cohesion": {"method": "The cell is parted between its two materials by 13 Å of vacuum, with a dipole correction, and relaxed. The change in the work of separation is the guest's energy on the faces less that in its lowest form at the interface (Rice and Wang's measure), so a positive one strengthens it and a negative one embrittles it. This is ideal brittle parting, with no plasticity, and it matters only as far as the guest gathers there. r²SCAN relaxed 2 of the potential's forms on the faces. The two materials stay joined at the cell's second interface.", "lab_check": "This sort missed its lab check, of the sign of a guest's effect on adhesion. With the guest in the lowest form that counted on either face, r²SCAN (in some cases r²SCAN+rVV10) had the right sign in 12 of 13 cases where it lowers a measured adhesion, and in 6 of 11 where it raises one (3 of 11 before we found values on oxides' faces unsound, and stopped counting them). With the guest kept on the wire's face those were 9 of 13 and 9 of 11. Most of the measurements are loose, and a bare face can be far more reactive than a real one.", "doubts": ["The bare oxygen-rich face is far more reactive than a real one, and the lowest way of pairing its oxygens wasn't searched for.", "Some of these results are doubtful; see the notes after them."], "with_the_guest_on_the_face_of_the_wire": {"form": "0.4 Å beyond the outermost plane of the face of TiSi2, with one Ti site left empty 2.4 Å away", "r²SCAN": {"site_without_the_guest": {"neighbours": "4 Si at a mean 2.47 Å and 2 Ti at a mean 3.04 Å"}, "guest_off_that_site_A": 2.39, "guest_to_neighbours_A": {"Ti": [2.29]}, "largest_move_of_the_host_A": 0.29, "guest_Bader_charge_e": -0.61, "change_in_work_function_eV": 1.44, "segregation_energy_eV": -7.05}, "change_in_work_of_separation_eV_per_guest": {"r²SCAN": -2.76, "PBEsol": -3.08, "RPBE": -2.94}, "at_this_coverage": {"r²SCAN": {"J_m2": -0.75, "percent_of_the_clean_work": -11.7}}, "agreement": "The methods agree on the sign. In r²SCAN, PBEsol and RPBE it lowers the work of this parting, which may not be the easiest. They span 0.32 eV, or 10% of the largest."}, "with_the_guest_on_the_face_of_the_other_material": "No value is given. That parting may be the easier one.", "notes_on_the_results": {"doubts": ["Relaxed again without the guest, the host of the form on the TiSi2 ends in another form, 0.56 eV below the clean parted cell in r²SCAN. The guest's energies there count from that host. If it takes that form only once the guest has gone, they're too high by as much.", "In r²SCAN and RPBE, on the faces, the cell without the guest is magnetic, which may be an artefact.", "The clean TiSi2 parts more easily within itself, so this isn't where the joint would break, and its own atoms may also gain by staying on the other face.", "So its faces are metastable, and the value of a guest that disturbs them is unsure by up to about 1.6 eV."]}}, "structure": {"about": "The lowest form at the interface, relaxed in r²SCAN, in Å, from the guest outwards. The interface is normal to z.", "cell": [[7.115, 4.132, 0.0], [-7.158, 4.132, 0.0], [-1.769, 0.437, 24.259]], "atoms": "Cl 0.00 0.00 0.00; Si 0.55 -0.17 -2.07; O -0.67 -0.75 2.48; Si -2.06 -0.94 1.75; O 2.59 0.68 1.06; O 0.83 2.77 0.08; O -2.20 -1.93 0.41; O -2.75 0.43 1.23; Si -1.95 1.55 -2.01; Si -1.11 -3.05 -0.27; Si 0.40 -2.59 -2.01; Ti 0.48 2.64 -1.97; Si 2.87 -0.83 1.50; Si -3.27 0.95 -0.24; O 1.81 -1.46 2.54; Ti 2.70 2.18 -0.01; O 2.97 -1.81 0.14; O -0.49 2.46 2.55; Si 2.66 1.16 -2.16; Si 0.48 -1.36 3.43; Si 0.38 3.38 1.53; O -0.39 -3.54 1.14; Ti 2.77 -1.43 -2.11; Ti -0.73 0.66 -4.11; O -3.01 -1.62 2.85; Si -0.87 -2.08 -3.98; Si 1.60 -0.79 -4.25; Si -1.88 2.70 3.35; O 2.07 1.48 3.98; Si -4.29 -0.24 -2.02; O 0.59 -0.44 4.75; O -2.40 1.32 3.98; O 0.07 -2.82 3.97; O 4.29 -0.86 2.23; Si 1.67 2.04 -4.18; Si -3.01 -0.81 -4.01; Si -0.78 3.40 -4.09; Si 5.12 -0.22 -1.96; Si 1.42 0.83 5.30; Si -3.12 1.99 -4.15; Si -4.44 -1.27 3.48; O -5.30 -0.57 2.28; Ti 3.99 0.57 -4.20; Si -0.83 -3.34 5.21; Si -3.28 0.85 5.27; O 0.45 1.90 6.00; Si -0.79 -0.79 -6.23; O -4.31 -0.27 4.73; O -1.77 -2.19 5.83; Ti 1.61 0.63 -6.29; Si -0.74 2.03 -6.26; O -2.28 0.29 6.40; Si 1.64 -2.15 -6.27; O 2.54 0.39 6.38; Ti -5.53 0.62 -4.07; Ti -3.15 0.59 -6.25; O 5.40 -0.40 4.59; Ti -0.76 -3.51 -6.23; Si -3.09 -2.10 -6.26; Si -1.72 -1.08 7.03; O -4.16 2.04 5.87; Si 3.97 -0.81 -6.29; O -0.22 -0.87 7.57; Si 3.05 -0.98 7.05; Si 0.63 3.08 7.09; Si -5.55 -0.75 -6.25; Si 0.35 1.28 -8.41; Ti 0.42 -1.47 -8.38; Si -1.92 -0.09 -8.38; O 2.17 -1.42 8.32; O -2.59 -1.52 8.31; O -0.22 2.71 8.40; Si 2.83 -0.10 -8.40; O 4.57 -0.82 7.58; Si 0.65 -1.32 8.86; O -4.96 -0.87 7.57; Ti 2.77 2.67 -8.38; Si 2.78 -2.86 -8.41; Si -1.75 2.82 8.87; O -7.01 0.30 6.40; Si -4.10 -1.35 8.85; O -2.21 1.45 9.55; Si 5.12 1.28 -8.40; O 0.19 -2.69 9.55; Ti 5.18 -1.47 -8.40; O 2.54 1.43 9.55; O 0.53 -0.18 10.04; Si 0.38 -0.07 -10.53; Si -2.00 1.23 -10.49; Ti -1.98 -1.47 -10.57; O -4.20 -0.20 10.03; Si 0.41 -2.89 -10.49; Ti 0.38 2.67 -10.57; Si 2.77 1.24 -10.49; Ti 2.78 -1.47 -10.58; Si 7.57 -0.08 -8.38; O 5.30 -0.17 10.05; Si -4.37 -0.08 -10.53; Si -0.26 -0.26 11.55; Ti 2.20 0.92 11.33; Ti -2.56 0.93 11.33; Si 5.14 -0.07 -10.52; Ti -0.16 -3.21 11.33; Si 0.00 2.35 11.74; Si -2.36 -1.78 11.74; Si 2.40 -1.79 11.74; Si 4.50 -0.26 11.55; Si -5.00 -0.26 11.54"}, "notes_on_the_results": {"doubts": ["In r²SCAN, at the interface, the final single point has forces of up to 0.28 eV/Å, so the form may lie somewhat lower."]}, "run_times": ["relaxations with the learned potential PET-MAD, which propose the guest's sites, 3 runs (96 to 108 atoms): 256 to 399 s each on 16 vCPUs (AMD EPYC).", "r²SCAN relaxation, 26 runs (96 to 108 atoms): 93 to 2,481 s each on 8 vCPUs (AMD EPYC, Intel Xeon).", "r²SCAN single point, with a search for lower electronic states, in the DFT code, 6 runs (96 to 108 atoms): 337 to 1,579 s each on 8 vCPUs (AMD EPYC, Intel Xeon).", "PBEsol stresses of the perfect crystal, for its lattice, in the DFT code (6 atoms): 76 s on 16 vCPUs (AMD EPYC).", "PBEsol single point, with a search for lower electronic states, in the DFT code, 4 runs (96 to 108 atoms): 206 to 413 s each on 8 vCPUs (AMD EPYC, Intel Xeon).", "RPBE stresses of the perfect crystal, for its lattice, in the DFT code (6 atoms): 59 s on 16 vCPUs (AMD EPYC).", "RPBE single point, with a search for lower electronic states, in the DFT code, 3 runs (96 to 108 atoms): 172 to 349 s each on 8 vCPUs (AMD EPYC, Intel Xeon).", "r²SCAN single point, with a search for lower electronic states, in the DFT code, in which at least one calculation stopped for want of memory (108 atoms): 1,090 s on 8 vCPUs (Intel Xeon).", "r²SCAN single point, with a search for lower electronic states, in the DFT code, 2 runs (108 atoms): 38 to 39 s each on one H100.", "PBEsol single point, with a search for lower electronic states, in the DFT code, 2 runs (108 atoms): 21 to 24 s each on one H100.", "RPBE single point, with a search for lower electronic states, in the DFT code, 2 runs (108 atoms): 23 to 27 s each on one H100.", "r²SCAN single point, with a search for lower electronic states, in the DFT code (108 atoms): 41 s on one H200.", "r²SCAN single point, with a search for lower electronic states, in the DFT code, 2 runs (108 atoms): 457 to 468 s each on 16 vCPUs (AMD EPYC).", "PBEsol single point, with a search for lower electronic states, in the DFT code (108 atoms): 1,235 s on 16 vCPUs (Intel Xeon).", "RPBE single point, with a search for lower electronic states, in the DFT code, in which at least one calculation stopped for want of memory: 67 s on 8 vCPUs (AMD EPYC).", "RPBE single point, with a search for lower electronic states, in the DFT code, 2 runs (108 atoms): 401 to 452 s each on 16 vCPUs (Intel Xeon).", "PBEsol single point, with a search for lower electronic states, in the DFT code (108 atoms): 22 s on one H200.", "RPBE single point, with a search for lower electronic states, in the DFT code (108 atoms): 28 s on one H200."]}